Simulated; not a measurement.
{"material": "amorphous SiO₂/largely crystalline HfO₂ with an oxide layer of 75% In and 25% Sr", "family": "dipole layers between amorphous silica and largely crystalline hafnia", "design": {"dopant": "In", "codopant": "Sr", "share": 25}, "added_cations_1e14_per_cm2": {"In": 5.44, "Sr": 1.81}, "method": "Learned potentials made this structure. NEP89 quenched the two films, and PET-MAD relaxed them, and then, with every mass set to 25 u, melted the middle of the stack at 5000 K, held it at 3200 K for 4.5 ps, cooled it to 1400 K in 9 ps and then to 100 K, and relaxed it. r²SCAN in our DFT code at 500 eV (PAW, Γ point, dipole correction) then relaxed it for up to 12 steps, towards 0.12 eV/Å. Atoms tagged 0 stayed where the potentials put them, and those tagged 2 moved as one body. The undoped stacks' and crystalline oxides' values were calculated beforehand in our DFT code, with the same PAW files. A threshold shift is the vacuum step of a blank, which is the same stack with a layer of HfO₂, less this stack's.", "check_against_measurements": {"summary": "This method missed its check against measured shifts twice. At first, against the stack with no layer, only three of La, Al, Y, Mg and Sc had the right sign, where four were asked. The blank was brought in after that, and Ti, Ta, Sr and three lanthanides were tried, the last with Y standing in for them in the melt. Differences between layers were then 0.32 V off (root mean square), where 0.25 was allowed and predicting no change gives 0.44. Against the blank, ten of the 11 shifts were too negative, and two of the three measured as positive weren't reproduced. The most negative shift was about twice the largest reported for it, and for the four new elements with negative measured shifts, differences were no better than predicting none. So the check supports a large change's direction, and not its size. Most measured doses are unknown, and two values are inferred from abstracts. The other elements, and the gap, thickness and energy, are unchecked.", "properties": {"threshold shift": {"bar": "missed, with differences between layers 0.32 V off, where 0.25 was allowed and predicting no change gives 0.44, and two of three measured positive shifts not reproduced", "least_change_taken_as_resolved": "0.75 V"}}}, "limits": "There is no silicon channel, gate metal or fixed charge, and the layer was put at the interface by hand. The potentials have no explicit long-range electrostatics. PET-MAD's energies favour large dipoles more than r²SCAN's do, so it probably exaggerates differences between layers. The slab's free faces can set its gap. The melt's height is fixed by an assumed volume for each oxide, which the added thickness mostly repeats.", "zero_of_the_shifts": "The blank only adds HfO₂ to HfO₂, which should shift nothing, yet its vacuum step lies 0.26 ± 0.05 V from that of the stack with no layer, for an unknown cause. So the zero of these shifts is unsure by about that much, and those from the blank were mostly more negative than the measured ones.", "cells": 127, "threshold_shift_V": {"mean": -0.549, "standard_error": 0.076}, "added_thickness_angstrom": {"mean": 2.404, "standard_error": 0.021}, "slab_gap_r2SCAN_plus_HSE06_opening_eV": {"mean": 3.951, "standard_error": 0.048}, "energy_per_cation_from_crystalline_oxide_eV": {"mean": -0.026, "standard_error": 0.031}, "single_cells_shifts_V": [-1.11, -0.72, -0.61, 0.57, -0.74, 0.22, -2.13, -0.52, 0.36, -1.67, -0.97, -0.77, -1.22, 0.7, -0.06, -1.25, -1.99, 0.08, 0.03, 0.24, -1.76, -0.1, -0.76, -2.18, 1.2, -0.73, -0.91, 0.36, -1.48, -0.81, -0.66, 0.39, -1.04, 1.55, 1.31, -0.06, -0.4, 0.1, -2.09, 0.11, -0.7, 0.53, -0.78, -0.34, -1.77, 0.84, -0.57, 0.04, -0.19, 0.8, 0.57, -0.63, -0.84, 0.2, -0.98, -1.95, -2.33, -0.91, -1.05, 0.68, -0.04, -0.52, -0.52, -0.97, -0.46, -0.14, -0.19, -0.71, 1.32, -0.73, 0.23, 0.54, -0.45, -0.49, -1.7, -1.81, -1.67, -0.66, -0.8, -1.6, -0.66, -2.04, -0.94, -0.15, -0.86, 0.62, 0.17, -0.47, -0.18, -1.01, -0.44, -0.45, -2.09, -1.66, -0.57, -1.23, -0.53, -2.24, -1.43, -0.88, -1.27, 0.27, 0.38, 0.01, -0.34, -0.13, 1.08, -0.1, -2.75, -0.71, -0.66, -0.92, -1.34, 0.17, -2.15, -0.21, -0.48, -1.23, 0.59, -0.54, 0.18, -0.2, -0.72, -0.37, -0.77, 0.06, -0.33], "report": "Means over 127 cells, each ± its standard error. Learned potentials melted, quenched and relaxed them, and r²SCAN relaxed their middles further.\nLeft out: 1 because an atom of the melt reached an outer face.\nThreshold shift from the blank: −0.55 ± 0.08 V. Single cells scatter by 0.86 V, with quartiles of −0.98, −0.54 and +0.03 V.\nThat is a dipole of −0.20 ± 0.03 D for each added cation, counted positive where the hafnia's side is positive.\nFrom the stack with no layer, the shift would be −0.28 ± 0.08 V. The check against measurements didn't settle which zero is better.\nFormal ionic charges on the same atoms, with no electronic screening, would give −1.17 ± 0.27 V from the blank.\nIn 4 of the cells, HSE06 at fixed atoms moves the shift by −0.01 ± 0.01 V. That isn't included.\nNo measured shift was compared for In.\nMeasured with Sr alone, in other stacks: the most negative of five caps of unknown dose (Kirsch et al., Applied Physics Letters, 2008), whose shifts were 0.25 to 0.6 V in size (Sivasubramani et al., VLSI Symposium 2007).\nIn: effective coordination number 4.6, with In–O bonds of 2.12 Å. Of its oxygens, 41% also bind Si and 61% Hf. Its depths have a standard deviation of 1.9 Å.\nSr: effective coordination number 5.5, with Sr–O bonds of 2.55 Å. Of its oxygens, 53% also bind Si and 50% Hf. Its depths have a standard deviation of 2.0 Å.\nAgainst the stack with no layer, Si–O–Si bridges change by −2.1 ± 0.2 a cell, and oxygens on just one Si by +4.3 ± 0.4. Against the blank, whose HfO₂ itself opens about two bridges, they change by −0.1 ± 0.2 and +0.2 ± 0.4.\nThickness added to the stack with no layer: +2.40 ± 0.02 Å. The melt was held 2.51 Å taller, by an assumed 34.6 Å³ for each added cation with its oxygen, so this thickness mostly repeats an input.\nGap of the whole slab: 3.95 ± 0.05 eV, against 5.09 in the blank. It is r²SCAN's mean of 2.84 eV, plus the 1.11 eV that HSE06 adds in 4 of the cells.\nIn r²SCAN the highest filled state lies 95% on O, with 28% in the two unmelted outer layers. In r²SCAN the lowest empty state lies 55% on O, 34% on In, 5% on Hf, with 3% in the two unmelted outer layers. A state's shares are as our DFT code divides it among the atoms, and another division would give other shares.\nEnergy to take in a cation from In₂O₃ (space group 206, relaxed in r²SCAN in VASP) and SrO (space group 225, relaxed in r²SCAN in VASP): −0.03 ± 0.03 eV. It includes what the fast quench leaves in the glass.\nr²SCAN's root mean square force on the melted atoms was 0.20 eV/Å before it relaxed them. The largest force left in a cell has a median of 0.10 eV/Å, and is at most 1.65.", "run_times": ["melt and quench of 2 cells with the learned potential PET-MAD, 64 runs (163 atoms): 2,027 to 4,912 s each on 4 vCPUs (AMD EPYC, Intel Xeon).", "r²SCAN relaxation in our DFT code, 127 runs (163 atoms): 136 to 1,043 s each on 16 vCPUs (AMD EPYC, Intel Xeon).", "HSE06 single point in our DFT code, 4 runs (163 atoms): 420 to 833 s each on 16 vCPUs (AMD EPYC, Intel Xeon)."]}